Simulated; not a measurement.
{"series": "Cl₂ through sheets with a ten-atom hole (two fused rings) whose 8 rim atoms each carry one H", "what_changes": "the sheet", "about": "These values are gathered from the members' own records, and the series may have further members that aren't given here. A pair of members is compared in the methods that have both. The methods disagree on it if two put it in opposite orders, each by more than any stated margin, and it's otherwise too close to tell if one is within that margin. Signs are counted likewise. A percentage is null where the mean size is within the margin. Agreement between methods doesn't show that they're right.", "quantities": [{"quantity": "the lowest unbonded minimum that was found at the opening before any hump of the way through, from above, over the free gas and the empty sheet (negative where it binds), in eV", "methods_and_checks": ["Plane-wave PAW DFT in VASP 6.6.1, on a neutral, free-standing sheet. r²SCAN+rVV10 (in TaS₂ and NbS₂, rev-vdW-DF2) relaxed the minima and paths, which the learned potential PET-MAD-S 1.6 proposed, and the other functionals are single points at its structures. Energies are static, with no zero-point terms. This kind missed four of its five marks against measurements, in r²SCAN+rVV10, one of them only for want of two rates. The barriers out of bilayer silica's cage for Ar, Kr and Xe are 1% under, 11% over and 22% over those that we infer from release temperatures on Ru (Zhong et al., Adv. Funct. Mater. 29, 1806583), so their rise from Ar to Xe is 57% too steep. Ten wells on graphene are 19% deeper in all than values scaled from graphite's, and neon's twice as deep. Three wells' heights are within 4%. Of twelve measured limits on rates through perfect sheets, ten are met, and for two we have no rate. We found no measured barrier for a known vacancy, boundary or hole, so those are unchecked. The search can miss a lower path or minimum. Eight random cases were searched again, harder and from another seed: seven gave the same within 2 meV, and one a top 16% higher. In cells 1.8 times as large, three cases on graphene and h-BN had tops and wells within 7%. The other functionals are at the main one's lattice constant, so part of their spread is strain. In graphene and h-BN, RPBE gains about 0.8 eV for each Å by which the sheet's bonds lengthen in all, which can be most of a low barrier, and rev-vdW-DF2 a third of that. On the chalcogenides that turns the relaxations' noise into up to 0.01 eV, or all of helium's well. "], "members": [{"member": "graphene", "r²SCAN+rVV10": -0.35, "HSE06+D3(BJ)": -0.19, "rev-vdW-DF2": -0.41, "RPBE+D3(0)": -0.45}, {"member": "monolayer h-BN", "r²SCAN+rVV10": -0.293, "HSE06+D3(BJ)": -0.207, "rev-vdW-DF2": -0.303, "RPBE+D3(0)": -0.274}], "agreement": {"margin": 0.02, "all methods": {"on_each_member's_sign": {"agree": 2, "disagree": 0}, "on_each_pair's_order": {"agree": 0, "disagree": 0, "too_close_to_tell": 1}}, "HSE06+D3(BJ) against r²SCAN+rVV10": {"on_each_member's_sign": {"agree": 2, "disagree": 0}, "on_each_pair's_order": {"agree": 0, "disagree": 0, "too_close_to_tell": 1}, "mean_difference": 0.123, "mean_absolute_difference_as_percent_of_the_mean_size": 38.3, "mean_absolute_difference_in_changes_between_members_as_percent_of_their_mean_size": 129.8}, "rev-vdW-DF2 against r²SCAN+rVV10": {"on_each_member's_sign": {"agree": 2, "disagree": 0}, "on_each_pair's_order": {"agree": 1, "disagree": 0}, "mean_difference": -0.035, "mean_absolute_difference_as_percent_of_the_mean_size": 10.9, "mean_absolute_difference_in_changes_between_members_as_percent_of_their_mean_size": 87.7}, "RPBE+D3(0) against r²SCAN+rVV10": {"on_each_member's_sign": {"agree": 2, "disagree": 0}, "on_each_pair's_order": {"agree": 1, "disagree": 0}, "mean_difference": -0.0405, "mean_absolute_difference_as_percent_of_the_mean_size": 18.5, "mean_absolute_difference_in_changes_between_members_as_percent_of_their_mean_size": 208.8}}}]}